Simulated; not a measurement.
{"formula": "SrYAgS3", "space_group": "Pnma", "property": "band gap", "method": {"name": "HSE06, without phonons or spin–orbit coupling, but for the values that name the coupling", "program": "dft", "known_error": "In our tests on 80 compounds of Cu or Ag, HSE06 missed the measured gap by 0.35 eV on average, and was usually too narrow."}, "caution": "The crystal's structure or ground state is in some doubt; see the notes after the results.", "structure": {"cell": {"a": 10.356, "b": 4.039, "c": 13.284}, "sites": [["Ag", "4c", 0.2369, 0.25, 0.2242], ["Sr", "4c", 0.2687, 0.25, 0.5013], ["Y", "4c", 0.0141, 0.25, 0.7446], ["S", "4c", 0.0414, 0.25, 0.115], ["S", "4c", 0.2617, 0.25, 0.8383], ["S", "4c", 0.4267, 0.25, 0.1098]], "relaxed_in": "r²SCAN", "starting_structure": "a calculated one from the Open Quantum Materials Database"}, "values": {"band_gap_eV": 2.67, "gap_type": "direct", "valence_top_at": "Γ", "conduction_bottom_at": "Γ", "least_direct_gap_eV": 2.67, "band_gap_with_spin_orbit_eV": 2.67}, "ground_state": {"method": "r²SCAN", "program": "dft", "energy_above_hull_meV_per_atom": 29, "band_gap_eV": 2.11, "magnetic_order": "none"}, "notes_on_the_results": {"notes": ["Spin–orbit coupling doesn't change the gap in r²SCAN on this structure, and so is taken not to change HSE06's.", "The remaining notes are on the crystal's structure and ground state.", "Another structure of this formula, one from OQMD in space group C2/m, lies 25 meV per atom below the crystal."]}, "run_times": {"this_property": ["HSE06 single point with band energies (24 atoms, 24 k-points, bands at 3 k-points): 28 s on 32 vCPUs (AMD EPYC).", "r²SCAN+SOC single point with band energies (24 atoms, 20 k-points, with a search for the band edges over many further k-points): 30 s on 16 vCPUs (Intel Xeon).", "Together these used 23 vCPU-minutes.", "Of these, the runs added for a study of the band edges with spin–orbit coupling (methods run: r²SCAN+SOC) used 8.0 vCPU-minutes.", "A calculation may also rest on runs that weren't added for it."]}}